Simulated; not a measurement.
{"material": "amorphous SiO₂/largely crystalline HfO₂ with an oxide layer of 50% Ga and 50% Sn, at 3.6×10¹⁴ cations/cm²", "family": "thinner and thicker dipole layers between amorphous silica and largely crystalline hafnia", "design": {"dopant": "Sn", "codopant": "Ga", "share": 50, "cations": 4}, "added_cations_1e14_per_cm2": {"Ga": 1.81, "Sn": 1.81}, "method": "Learned potentials made this structure. NEP89 quenched the two films, and PET-MAD relaxed them, and then, with every mass set to 25 u, melted the middle of the stack at 5000 K, held it at 3200 K for 4.5 ps, cooled it to 1400 K in 9 ps and then to 100 K, and relaxed it. r²SCAN at 500 eV (PAW, Γ point, dipole correction) then relaxed it for up to 12 steps, towards 0.12 eV/Å. Atoms tagged 0 stayed where the potentials put them, and those tagged 2 moved as one body. The undoped stacks' and crystalline oxides' values were calculated beforehand in the DFT code, with the same PAW files. A threshold shift is the vacuum step of a blank, which is the same stack with a layer of HfO₂, less this stack's. The blank's layer has as many cations as this one. What HSE06 adds to the blank is taken from a blank with eight. No cell was tested for whether bonds still join the silica to the hafnia.", "check_against_measurements": "At this dose the method failed its check. With La, Al and Y, mean shifts from the blank were 0.165 V off, where predicting no shift gives 0.166, though the three came out in the measured order. From the stack with no layer, which wasn't the check's zero, they were 0.05 V off. The measured values were interpolated or scaled from other doses, and the other elements and quantities are unchecked at this one. No measured shift was compared for Ga. No measured shift was compared for Sn.", "limits": "There is no silicon channel, gate metal or fixed charge, and the layer was put at the interface by hand. The potentials have no explicit long-range electrostatics. PET-MAD's energies favour large dipoles more than r²SCAN's do, so it probably exaggerates differences between layers. The slab's free faces can set its gap. The melt's height is fixed by an assumed volume for each oxide, which the added thickness mostly repeats.", "note": "This is one small glass. Its step scatters from glass to glass by 0.6 to 1.2 V, depending on the layer, so only the mean of many is a prediction. A state's shares are as the DFT code divides it among the atoms, and another division would give other shares.", "zero_of_the_shifts": "The blank only adds HfO₂ to HfO₂, which should shift nothing, yet its vacuum step lies 0.21 ± 0.05 V from that of the stack with no layer, for an unknown cause. So the zero of these shifts is unsure by about that much, and those from the blank were mostly more negative than the measured ones.", "threshold_shift_of_all_cells_V": {"mean": 0.028, "standard_error": 0.079, "cells": 119, "mean_from_the_stack_with_no_layer": 0.277}, "r2SCAN": {"vacuum_step_hafnia_less_silica_eV": -0.593, "slab_gap_eV": 1.786, "highest_filled_state_shares": {"O": 0.95, "Si": 0.0, "Hf": 0.04, "Ga": 0.0, "Sn": 0.0}, "lowest_empty_state_shares": {"O": 0.55, "Si": 0.02, "Hf": 0.02, "Ga": 0.0, "Sn": 0.41}, "threshold_shift_V": -1.399, "largest_force_left_eV_per_angstrom": 2.028, "dopants": {"Ga": {"effective_coordination_number": 3.46, "oxygen_bond_angstrom": 1.798, "share_of_its_oxygens_on_Si": 0.86, "share_of_its_oxygens_on_Hf": 0.29}, "Sn": {"effective_coordination_number": 4.72, "oxygen_bond_angstrom": 2.02, "share_of_its_oxygens_on_Si": 0.22, "share_of_its_oxygens_on_Hf": 0.89}}, "Si_O_Si_bridges": 42, "oxygens_on_one_Si": 12, "O_O_bonds": 0}, "structure_from_the_learned_potentials": {"cell_angstrom": [10.5, 10.5, 28.0], "elements": "O O O Si O Si O Si O O O Si Si O Si O Si O O Si O O O Si Si O O O Si Si O Si O Si O Si O Si O Si O O Si O Si O O O O Si O O O O O O O O O O Si O Si O Si O O O O O Si O Hf Hf O Hf O O O O O O Hf O Hf Hf O Hf O Hf O O O O O Hf Hf Hf O O Hf O Hf O O O O Hf Hf O O O Hf O O O Hf O O Hf O O O Hf O O O O O O Hf O Hf O O O Hf O O Hf O O Hf O Ga O O Sn O O Sn Ga O O O", "tags": "11101001101000111110100100000011100101010110010010110101001111001000111022211212212212111122111211121212112121212212112221222121211121221212122111111111111", "positions_angstrom": [[2.598, 5.825, 10.234], [5.607, 2.582, 11.805], [4.56, 0.597, 10.103], [3.048, 6.274, 8.732], [1.111, 7.168, 15.147], [3.704, 4.766, 6.266], [3.866, 1.414, 7.777], [5.007, 1.1, 11.598], [1.722, 10.167, 13.556], [5.513, 8.206, 5.652], [6.146, 6.193, 10.201], [8.765, 9.824, 6.584], [5.03, 0.634, 8.594], [2.208, 0.648, 5.828], [2.657, 9.999, 12.255], [6.184, 0.071, 12.029], [5.69, 7.419, 9.263], [8.304, 9.252, 11.655], [8.807, 1.815, 10.003], [8.962, 6.721, 6.776], [4.442, 6.072, 12.107], [8.94, 5.704, 8.055], [10.147, 10.12, 5.74], [2.952, 5.499, 11.789], [7.987, 1.631, 8.571], [7.657, 6.452, 5.805], [0.04, 3.918, 9.212], [5.44, 9.821, 7.702], [5.764, 9.775, 6.095], [8.961, 4.293, 8.852], [3.624, 8.673, 12.286], [6.707, 9.136, 11.546], [0.702, 1.207, 9.471], [3.611, 1.467, 6.176], [2.461, 5.691, 5.663], [4.609, 7.527, 12.894], [8.666, 0.412, 7.774], [8.527, 1.895, 15.141], [1.766, 6.825, 7.91], [0.904, 10.082, 9.505], [6.324, 6.992, 7.849], [8.045, 4.418, 10.156], [1.063, 3.471, 12.834], [6.371, 1.542, 8.644], [6.106, 6.777, 6.244], [10.409, 7.809, 12.406], [8.414, 3.063, 7.922], [5.112, 5.533, 5.84], [1.988, 9.905, 10.73], [1.471, 6.856, 6.301], [6.235, 8.76, 10.013], [10.233, 9.02, 9.966], [4.819, 0.511, 5.5], [3.641, 0.817, 12.389], [8.879, 8.308, 7.18], [7.229, 5.155, 12.426], [3.632, 4.993, 7.887], [3.628, 3.132, 5.854], [2.292, 6.278, 13.079], [0.23, 2.706, 11.636], [9.473, 8.219, 11.188], [6.136, 7.995, 12.538], [1.202, 9.896, 6.246], [1.726, 8.403, 5.767], [7.503, 5.731, 10.952], [1.096, 9.805, 7.851], [4.09, 7.516, 8.93], [7.354, 10.024, 5.768], [9.798, 0.899, 14.835], [2.476, 3.981, 12.091], [10.366, 2.433, 10.103], [10.402, 6.494, 6.034], [3.999, 9.392, 22.066], [9.256, 9.387, 22.078], [5.145, 0.638, 22.5], [2.856, 9.466, 18.293], [6.84, 4.258, 18.863], [0.219, 2.386, 20.682], [3.848, 1.697, 16.535], [5.471, 5.89, 20.681], [5.142, 4.141, 22.496], [4.183, 6.255, 16.824], [3.995, 5.888, 22.066], [8.001, 2.387, 20.495], [5.446, 0.628, 17.167], [1.336, 0.638, 20.964], [4.077, 7.663, 18.821], [1.232, 0.812, 15.182], [4.342, 9.358, 16.868], [8.268, 5.926, 18.362], [0.222, 9.388, 20.683], [7.997, 5.89, 20.495], [1.66, 0.606, 18.906], [9.344, 4.061, 18.614], [1.516, 4.126, 18.83], [1.331, 7.637, 20.96], [5.496, 4.313, 16.926], [2.804, 2.192, 18.212], [6.862, 7.631, 18.908], [2.705, 0.643, 22.439], [3.19, 5.835, 15.076], [10.398, 7.633, 22.494], [2.896, 5.816, 18.369], [5.141, 7.639, 22.497], [1.258, 2.279, 16.781], [6.768, 0.624, 18.829], [7.96, 0.639, 22.457], [5.502, 7.727, 17.409], [3.996, 2.388, 22.068], [7.345, 0.822, 15.514], [2.744, 5.885, 20.477], [8.636, 6.88, 10.747], [1.333, 4.136, 20.961], [2.75, 9.399, 20.478], [8.993, 2.885, 16.38], [5.476, 9.391, 20.687], [8.062, 2.416, 18.336], [4.508, 4.382, 15.149], [2.702, 4.14, 22.434], [9.253, 2.384, 22.078], [0.216, 5.886, 20.678], [9.331, 9.095, 16.457], [7.956, 7.639, 22.452], [6.587, 4.139, 20.977], [10.398, 4.135, 22.496], [1.93, 5.195, 16.608], [2.749, 2.386, 20.477], [8.044, 2.777, 13.884], [2.702, 7.64, 22.429], [9.218, 0.771, 18.345], [8.325, 9.512, 18.337], [9.382, 7.748, 18.582], [9.251, 5.885, 22.077], [6.76, 5.983, 16.91], [7.955, 4.138, 22.451], [8.005, 9.396, 20.496], [0.238, 4.041, 17.148], [10.403, 0.636, 22.498], [1.591, 7.54, 18.493], [6.591, 0.64, 20.981], [4.443, 7.326, 14.476], [5.476, 2.389, 20.688], [6.586, 7.64, 20.978], [9.804, 5.9, 16.9], [0.498, 6.538, 13.536], [4.144, 0.611, 18.738], [4.047, 4.044, 18.28], [0.283, 7.797, 16.885], [6.393, 2.535, 17.065], [1.549, 9.619, 16.647], [7.952, 9.368, 14.961], [6.918, 3.414, 12.698], [1.435, 2.474, 14.031], [0.172, 4.731, 13.371], [6.81, 9.29, 16.9]]}, "structure_after_r2SCAN": {"cell_angstrom": [10.5, 10.5, 28.0], "elements": "O O O Si O Si O Si O O O Si Si O Si O Si O O Si O O O Si Si O O O Si Si O Si O Si O Si O Si O Si O O Si O Si O O O O Si O O O O O O O O O O Si O Si O Si O O O O O Si O Hf Hf O Hf O O O O O O Hf O Hf Hf O Hf O Hf O O O O O Hf Hf Hf O O Hf O Hf O O O O Hf Hf O O O Hf O O O Hf O O Hf O O O Hf O O O O O O Hf O Hf O O O Hf O O Hf O O Hf O Ga O O Sn O O Sn Ga O O O", "tags": "11101001101000111110100100000011100101010110010010110101001111001000111022211212212212111122111211121212112121212212112221222121211121221212122111111111111", "positions_angstrom": [[2.586, 5.736, 10.178], [5.45, 2.568, 11.684], [4.503, 0.52, 10.071], [3.048, 6.274, 8.732], [0.842, 6.999, 14.964], [3.704, 4.766, 6.266], [3.866, 1.414, 7.777], [4.846, 1.079, 11.564], [1.544, 9.942, 13.389], [5.513, 8.206, 5.652], [6.029, 6.103, 10.158], [8.765, 9.824, 6.584], [5.03, 0.634, 8.594], [2.208, 0.648, 5.828], [2.554, 9.887, 12.16], [6.009, 0.047, 12.034], [5.666, 7.385, 9.255], [8.155, 9.224, 11.966], [8.807, 1.814, 9.993], [8.962, 6.721, 6.776], [4.385, 6.05, 12.133], [8.94, 5.704, 8.055], [10.147, 10.12, 5.74], [2.908, 5.477, 11.727], [7.987, 1.631, 8.571], [7.657, 6.452, 5.805], [0.04, 3.918, 9.212], [5.44, 9.821, 7.702], [5.764, 9.775, 6.095], [8.961, 4.293, 8.852], [3.629, 8.644, 12.284], [6.546, 9.102, 11.645], [0.725, 1.203, 9.45], [3.611, 1.467, 6.176], [2.461, 5.691, 5.663], [4.487, 7.462, 12.988], [8.666, 0.412, 7.774], [8.295, 1.839, 14.482], [1.766, 6.825, 7.91], [0.831, 10.075, 9.469], [6.324, 6.992, 7.849], [8.048, 4.439, 10.17], [1.045, 3.352, 12.785], [6.371, 1.542, 8.644], [6.106, 6.777, 6.244], [10.294, 7.761, 12.255], [8.414, 3.063, 7.922], [5.112, 5.533, 5.84], [1.932, 9.733, 10.628], [1.471, 6.856, 6.301], [6.204, 8.67, 10.118], [9.996, 9.208, 9.975], [4.819, 0.511, 5.5], [3.457, 0.765, 12.305], [8.879, 8.308, 7.18], [7.162, 5.216, 12.372], [3.632, 4.993, 7.887], [3.628, 3.132, 5.854], [2.141, 6.354, 12.843], [0.231, 2.741, 11.54], [9.306, 8.303, 11.152], [6.058, 8.048, 12.815], [1.202, 9.896, 6.246], [1.726, 8.403, 5.767], [7.425, 5.766, 10.891], [1.096, 9.805, 7.851], [4.09, 7.516, 8.93], [7.354, 10.024, 5.768], [9.33, 0.53, 14.478], [2.482, 3.969, 12.17], [10.369, 2.426, 10.041], [10.402, 6.494, 6.034], [3.248, 9.121, 21.593], [8.505, 9.116, 21.605], [4.395, 0.368, 22.027], [2.171, 9.209, 17.905], [6.138, 3.963, 18.348], [-0.531, 2.116, 20.208], [2.807, 1.128, 16.028], [4.721, 5.62, 20.208], [4.391, 3.871, 22.022], [3.655, 5.823, 16.521], [3.244, 5.618, 21.592], [7.251, 2.117, 20.022], [4.64, 0.39, 16.782], [0.586, 0.368, 20.49], [3.399, 7.416, 18.236], [1.044, 0.584, 15.026], [3.664, 9.136, 16.443], [7.606, 5.668, 17.884], [-0.528, 9.118, 20.21], [7.246, 5.62, 20.021], [0.911, 0.338, 18.462], [8.622, 3.786, 18.102], [0.819, 3.863, 18.385], [0.581, 7.367, 20.486], [4.92, 4.031, 16.59], [1.978, 1.956, 17.884], [6.148, 7.483, 18.294], [1.955, 0.373, 21.965], [2.68, 5.478, 14.781], [9.648, 7.363, 22.02], [2.269, 5.51, 17.983], [4.391, 7.369, 22.023], [0.483, 2.041, 16.452], [6.039, 0.319, 18.372], [7.209, 0.369, 21.983], [4.797, 7.475, 16.755], [3.246, 2.118, 21.595], [6.88, 0.95, 14.509], [1.994, 5.615, 20.003], [8.429, 7.018, 10.629], [0.582, 3.866, 20.488], [2.0, 9.129, 20.005], [8.406, 2.749, 15.806], [4.726, 9.121, 20.213], [7.382, 2.106, 17.839], [3.974, 4.048, 14.78], [1.951, 3.87, 21.961], [8.503, 2.114, 21.604], [-0.534, 5.615, 20.204], [8.489, 8.355, 15.775], [7.206, 7.369, 21.978], [5.836, 3.869, 20.504], [9.648, 3.865, 22.022], [1.381, 4.859, 16.203], [1.998, 2.116, 20.004], [8.227, 2.691, 13.147], [1.952, 7.37, 21.955], [8.415, 0.428, 17.487], [7.528, 9.207, 17.912], [8.726, 7.565, 18.102], [8.5, 5.614, 21.604], [6.194, 5.697, 16.427], [7.205, 3.868, 21.978], [7.255, 9.126, 20.022], [-0.415, 3.832, 16.688], [9.652, 0.366, 22.025], [0.918, 7.217, 18.134], [5.84, 0.37, 20.507], [4.202, 7.126, 14.533], [4.725, 2.119, 20.214], [5.836, 7.37, 20.505], [9.209, 5.692, 16.482], [0.34, 6.464, 13.32], [3.421, 0.423, 18.326], [3.367, 3.654, 17.833], [-0.296, 7.518, 16.532], [5.725, 2.158, 16.521], [0.786, 9.33, 16.351], [7.603, 9.72, 14.742], [6.834, 3.454, 12.367], [1.224, 2.202, 13.859], [0.263, 4.617, 13.476], [6.164, 9.305, 16.17]]}, "run_times": ["melt and quench of 2 cells with the learned potential PET-MAD, 64 runs (155 atoms): 1,915 to 4,981 s each on 4 vCPUs (AMD EPYC, Intel Xeon).", "r²SCAN relaxation, 128 runs (155 atoms): 108 to 999 s each on 16 vCPUs (AMD EPYC, Intel Xeon).", "HSE06 single point, 4 runs (155 atoms): 549 to 798 s each on 16 vCPUs (AMD EPYC, Intel Xeon)."]}